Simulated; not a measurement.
{"reaction": "MoCpEt(CO)3 → MoCpH(CO)3 + C2H4", "what": "β-Hydride elimination from Et in tricarbonyl(cyclopentadienyl)(ethyl)molybdenum, in the gas", "ligands": {"Cp": "cyclopentadienyl", "Et": "ethyl", "CO": "carbonyl"}, "about": "Each species is calculated as one uncharged molecule in vacuum, in its lowest form found, whatever its form in a real solid, liquid or vapour. Molecules are chosen to fill series, and some have never been made.", "method": {"program": "The DFT code, in Gaussian basis sets, with all electrons and scalar relativity (X2C).", "structures": "Shapes, conformers and spins were searched with the learned potential OrbMol-v2. The lowest few of each spin were then relaxed in PBE0-D3(BJ), which also gave the harmonic vibrations. That used x2c-TZVPPall on C and H, and the energies' basis on other atoms.", "energies": "Single points on those structures, each with a search for lower electronic states, in x2c-TZVPPall (quadruple zeta from K on) with added diffuse functions, and with no counterpoise correction. Open shells are unrestricted, and so is a singlet where that lowers it. Each species has the spin that is lowest in ωB97M-V, which is the main method. ωB97M(2) is a double hybrid. Its second-order term can fail badly for a partly filled d shell, above all in the first row.", "CCSD(T)": "On restricted Hartree–Fock orbitals, in x2c-TZVPPall, plus MP2's change on going to x2c-QZVPPall with added diffuse functions. Hf to Hg instead have cc-pwCVTZ-PP and cc-pwCVQZ-PP, with core potentials. The valence is correlated, with any shells just under it, and the rest is frozen. It isn't extrapolated to a complete basis.", "thermal_terms": "An ideal gas at 1 bar, of rigid rotors with PBE0-D3(BJ)'s unscaled harmonic vibrations. The entropy of modes under about 100 cm⁻¹ is damped by Grimme's formula. Only one conformer counts, so entropies and free energies of floppy molecules are rough. All the methods share these terms, and the spin–orbit shift.", "charges_and_bond_orders": "Intrinsic charges and spin populations come from the DFT code's own form of intrinsic atomic orbitals, and bond orders are Wiberg–Mayer indices in similar orbitals.", "spin_orbit_coupling": "Its shift is that of self-consistent two-component PBE0, in a triple-zeta basis with spin–orbit core potentials on heavy atoms. A light degenerate radical has its first-order lowering instead, and a free F, Cl or Br atom has its hydride's shift plus that lowering (an atom's from the DFT code's built-in PBE atom)."}, "check_against_measurements": "This kind of step is unchecked, as the check had no such case. On 16 measured enthalpies of reductive elimination (of H2, CH4, SiH4 or a halogen, mostly from groups 13 and 14), ωB97M-V is off by a mean of 11 kJ/mol (3.7%), and passes the marks that were set beforehand.", "check_of_the_search": "Of 139 random reactions that were searched again, with 2.5 times the effort and other random starts, 0 of 263 species and 2 of 32 saddles came out over 4 kJ/mol lower. The largest fall in a barrier was 41 kJ/mol (13%). The reaction enthalpies moved by a mean of 0.1 kJ/mol (0.04%). That leaves out 1 whose repeat hadn't ended.", "products_less_reactants": {"enthalpy_at_298_K_kJ_per_mol": {"ωB97M-V": 46.7, "PBE0-D3(BJ)": 58.3, "r²SCAN-D4": 56.9, "ωB97M(2)": 54.7, "CCSD(T)": 50.7}, "agreement": "The 5 values agree on its sign. They span 12 kJ/mol, or 25% of ωB97M-V's.", "its_parts_kJ_per_mol": {"ωB97M-V electronic energy": 64.1, "spin–orbit shift": 0.0, "PBE0-D3(BJ) zero-point energy": -19.6, "heating to 298 K": 2.2}, "PBE0-D3(BJ)_entropy_at_298_K_J_per_mol_K": 172, "ωB97M-V_Gibbs_energy_at_1_bar_kJ_per_mol": {"298 K": -5, "500 K": -40, "700 K": -75}, "D3(BJ)_dispersion's_part_of_PBE0's_value_kJ_per_mol": 17.7}, "barrier": {"path": "One step, in the reactant's spin, in which a hydrogen moves from the ligand's β carbon to the centre, through a four-membered ring. No other mechanism was searched, and one may be faster.", "search": "It's the lowest found in 24 tries with the learned potential OrbMol-v2, refined in PBE0-D3(BJ). It was followed downhill to both sides in PBE0-D3(BJ) too.", "check_against_measurements": "This reaction counts as unchecked, as the check had too few cases like it. A check on 9 measured activation energies (of β-hydride elimination from alkyls of B, Al and Ga, and of the decay of SiH4, Si2H6 and GeH4) missed its marks, as only 5 gave a saddle in PBE0. With ωB97M-V added for such saddles, 9 of the same cases give one, and ωB97M-V is off by a mean of 10 kJ/mol (6.3%), and most on Si2H6, whose saddle lies under its products. Its changes between like molecules are 83% off, and too few are clear for a verdict.", "from_the_separate_reactants_to_the_saddle_without_tunnelling": {"enthalpy_at_298_K_kJ_per_mol": {"ωB97M-V": 203.9, "PBE0-D3(BJ)": 195.4, "r²SCAN-D4": 188.8, "ωB97M(2)": 205.7, "CCSD(T)": 201.9}, "agreement": "The 5 values agree on its sign. They span 17 kJ/mol, or 8% of ωB97M-V's.", "its_parts_kJ_per_mol": {"ωB97M-V electronic energy": 221.6, "spin–orbit shift": 0.0, "PBE0-D3(BJ) zero-point energy": -18.0, "heating to 298 K": 0.4}, "PBE0-D3(BJ)_entropy_at_298_K_J_per_mol_K": 8, "ωB97M-V_Gibbs_energy_at_1_bar_kJ_per_mol": {"298 K": 202, "500 K": 200, "700 K": 198}, "D3(BJ)_dispersion's_part_of_PBE0's_value_kJ_per_mol": -2.5}, "saddle_in_PBE0-D3(BJ)": {"imaginary_wavenumber_cm⁻¹": 536, "breaking": [{"bond": "C–H", "length_Å": 1.777, "order": 0.22}, {"bond": "Mo–C", "length_Å": 2.267, "order": 0.52}], "forming": [{"bond": "Mo–H", "length_Å": 1.72, "order": 0.42}], "moving_hydrogen's_intrinsic_charge_e": 0.05, "centre's_intrinsic_charge_e": 0.54, "atoms_Å": "Mo 0.000 0.000 0.000; C -0.972 -2.691 1.003; C -1.458 -1.395 1.308; C -2.165 -0.929 0.161; C -2.103 -1.970 -0.813; C -1.411 -3.055 -0.277; H -0.376 -3.302 1.666; H -1.498 -0.965 2.298; H -2.873 -0.114 0.143; H -2.535 -1.914 -1.803; H -1.145 -3.959 -0.804; C 2.326 0.181 0.371; C 1.612 0.282 1.568; H 1.239 0.785 -0.899; H 2.866 1.045 0.004; H 2.757 -0.767 0.076; H 1.462 -0.616 2.160; H 1.605 1.209 2.124; C 0.666 -1.486 -1.322; O 1.106 -2.200 -2.087; C -0.698 1.468 1.164; O -1.087 2.331 1.805; C -0.286 1.361 -1.344; O -0.467 2.192 -2.119"}}, "rates": {"method": "Transition-state theory for this one path, with no tunnelling or recrossing. It's capped where the step or its reverse would outrun the collisions of hard spheres 5 Å across. It's the forward rate alone, in the high-pressure limit, so a small molecule at a reactor's pressure can be far slower, and a surface far faster. The rates aren't checked against measurements, and an error of 10 kJ/mol changes one 8-fold at 300 °C. The methods share their entropies, whose error can be tenfold too, and isn't in the spread.", "200 °C": {"log10_of_the_rate_per_s": {"ωB97M-V": -9.1, "PBE0-D3(BJ)": -8.2, "r²SCAN-D4": -7.4, "ωB97M(2)": -9.3, "CCSD(T)": -8.9}, "spread_across_methods_in_powers_of_ten": 1.9, "in_ωB97M-V": {"set_by": "the saddle", "ΔH_kJ_per_mol": 204, "log10_of_the_prefactor_of_exp(−ΔH/RT)_per_s": 13.5}}, "300 °C": {"log10_of_the_rate_per_s": {"ωB97M-V": -5.1, "PBE0-D3(BJ)": -4.3, "r²SCAN-D4": -3.7, "ωB97M(2)": -5.2, "CCSD(T)": -4.9}, "spread_across_methods_in_powers_of_ten": 1.5, "in_ωB97M-V": {"set_by": "the saddle", "ΔH_kJ_per_mol": 205, "log10_of_the_prefactor_of_exp(−ΔH/RT)_per_s": 13.6}}, "400 °C": {"log10_of_the_rate_per_s": {"ωB97M-V": -2.2, "PBE0-D3(BJ)": -1.6, "r²SCAN-D4": -1.1, "ωB97M(2)": -2.4, "CCSD(T)": -2.1}, "spread_across_methods_in_powers_of_ten": 1.3, "in_ωB97M-V": {"set_by": "the saddle", "ΔH_kJ_per_mol": 205, "log10_of_the_prefactor_of_exp(−ΔH/RT)_per_s": 13.7}}}, "species": [{"species": "MoCpEt(CO)3", "name": "tricarbonyl(cyclopentadienyl)(ethyl)molybdenum", "formula": "C10H10MoO3", "spin": "singlet", "spins_tried": ["singlet", "triplet", "quintet"], "starts_relaxed": {"by the learned potential": 46, "by DFT, until clearly higher": 9}, "in_PBE0-D3(BJ)": {"bonds_to_the_centre": [{"ligand": "Cp", "count": 1, "binds": "by 5 of its 5 possible donor atoms", "distances_Å": {"Mo–C": [2.323, 2.323, 2.357, 2.357, 2.377]}, "sum_of_those_bonds'_orders": 1.19, "ligand's_intrinsic_charge_e": -0.24}, {"ligand": "Et", "count": 1, "distances_Å": {"Mo–C": 2.333}, "bond_order": 0.6, "relaxed_force_constant_N_per_m": 120, "ligand's_intrinsic_charge_e": -0.16}, {"ligand": "CO", "count": 3, "distances_Å": {"Mo–C": 1.968}, "bond_order": 0.99, "relaxed_force_constant_N_per_m": 283, "ligand's_intrinsic_charge_e": -0.06}], "angles_degrees": {"C–Mo–C": [72, 79, 106, 131], "C–Mo–Cp": [111, 119, 126]}, "centre's_charge_e": {"intrinsic": 0.58, "Bader": 1.38}, "dipole_moment_D": 3.92, "highest_filled_level_eV": -6.39, "orbital_gap_eV": 5.13, "zero_point_energy_kJ_per_mol": 462.6, "entropy_at_298_K_J_per_mol_K": 500, "strongest_harmonic_infrared_bands_[cm⁻¹,km/mol]": [[517, 72], [595, 75], [828, 74], [2040, 2048], [2115, 693]], "atoms_Å": "Mo 0.000 0.000 0.000; C -0.529 -1.710 1.564; C -1.496 -0.686 1.688; C -2.196 -0.601 0.458; C -1.653 -1.576 -0.424; C -0.619 -2.259 0.264; H 0.176 -2.006 2.325; H -1.678 -0.088 2.567; H -3.015 0.066 0.241; H -1.987 -1.779 -1.429; H -0.018 -3.064 -0.128; C 3.141 0.905 0.933; C 1.979 -0.016 1.236; H 2.870 1.958 1.022; H 3.961 0.724 1.637; H 3.541 0.753 -0.070; H 2.297 -1.057 1.163; H 1.625 0.148 2.255; C 1.478 -0.340 -1.253; O 2.323 -0.592 -1.984; C 0.274 1.817 0.703; O 0.395 2.864 1.151; C -0.537 1.098 -1.543; O -0.852 1.736 -2.441"}}, {"species": "MoCpH(CO)3", "name": "tricarbonyl(cyclopentadienyl)hydridomolybdenum", "formula": "C8H6MoO3", "spin": "singlet", "spins_tried": ["singlet", "triplet", "quintet"], "starts_relaxed": {"by the learned potential": 38, "by DFT, until clearly higher": 3}, "in_PBE0-D3(BJ)": {"bonds_to_the_centre": [{"ligand": "Cp", "count": 1, "binds": "by 5 of its 5 possible donor atoms", "distances_Å": {"Mo–C": [2.329, 2.334, 2.355, 2.358, 2.377]}, "sum_of_those_bonds'_orders": 1.15, "ligand's_intrinsic_charge_e": -0.25}, {"ligand": "H", "count": 1, "distances_Å": {"Mo–H": 1.7}, "bond_order": 0.58, "relaxed_force_constant_N_per_m": 206, "ligand's_intrinsic_charge_e": -0.04}, {"ligand": "CO", "count": 2, "distances_Å": {"Mo–C": 1.963}, "bond_order": 1.03, "relaxed_force_constant_N_per_m": 302, "ligand's_intrinsic_charge_e": -0.06}, {"ligand": "CO", "count": 1, "distances_Å": {"Mo–C": 1.976}, "bond_order": 1.03, "relaxed_force_constant_N_per_m": 277, "ligand's_intrinsic_charge_e": -0.06}], "angles_degrees": {"C–Mo–C": [80, 104], "C–Mo–Cp": [124, 126], "C–Mo–H": [64, 65, 120], "Cp–Mo–H": [117]}, "centre's_charge_e": {"intrinsic": 0.47, "Bader": 1.33}, "dipole_moment_D": 4.08, "highest_filled_level_eV": -6.6, "orbital_gap_eV": 5.54, "zero_point_energy_kJ_per_mol": 308.8, "entropy_at_298_K_J_per_mol_K": 453, "strongest_harmonic_infrared_bands_[cm⁻¹,km/mol]": [[598, 46], [691, 48], [827, 51], [2051, 2179], [2126, 740]], "atoms_Å": "Mo 0.000 0.000 0.000; C 1.655 1.348 0.942; C 0.992 0.700 2.018; C 1.233 -0.688 1.913; C 2.035 -0.909 0.769; C 2.297 0.348 0.166; H 1.689 2.411 0.764; H 0.416 1.184 2.790; H 0.863 -1.447 2.584; H 2.391 -1.866 0.421; H 2.902 0.514 -0.711; H 0.048 -1.159 -1.243; C -0.200 0.723 -1.814; O -0.280 1.140 -2.878; C -1.625 1.097 0.245; O -2.571 1.728 0.379; C -1.356 -1.423 0.094; O -2.114 -2.279 0.153"}}, {"species": "C2H4", "name": "ethylene", "formula": "C2H4", "smiles": "C=C", "spin": "singlet"}], "run_times": ["search over shapes, conformers and spins, with the learned potential OrbMol-v2, 3 runs (6 to 24 atoms): 14 to 305 s each on 4 vCPUs (AMD EPYC).", "PBE0-D3(BJ) relaxations and vibrations, in the DFT code (24 atoms): 1,159 s on 16 vCPUs (AMD EPYC).", "single points in four functionals, with PBE0's charges and bond orders, in the DFT code, 2 runs (24 atoms): 148 to 154 s each on 16 vCPUs (AMD EPYC).", "PBE0-D3(BJ) relaxations and vibrations, in the DFT code (18 atoms): 489 s on 8 vCPUs (AMD EPYC).", "single points in four functionals, with PBE0's charges and bond orders, in the DFT code (18 atoms): 162 s on 8 vCPUs (AMD EPYC).", "PBE0-D3(BJ) relaxations and vibrations, in the DFT code (6 atoms): 10 s on 4 vCPUs (AMD EPYC).", "single points in four functionals, with PBE0's charges and bond orders, in the DFT code (6 atoms): 17 s on 4 vCPUs (AMD EPYC).", "PBE0 single points without and with spin–orbit coupling, in the DFT code, 3 runs (18 to 24 atoms): 15 to 27 s each on 8 vCPUs (AMD EPYC).", "CCSD(T) in a triple-zeta basis, and MP2 in a quadruple-zeta one, in the DFT code, 2 runs (24 atoms): 54 to 61 s each on one H200.", "CCSD(T) in a triple-zeta basis, and MP2 in a quadruple-zeta one, in the DFT code (18 atoms): 23 s on one H100.", "PBE0 single points without and with spin–orbit coupling, in the DFT code (6 atoms): 3 s on 4 vCPUs (AMD EPYC).", "CCSD(T) in a triple-zeta basis, and MP2 in a quadruple-zeta one, in the DFT code (6 atoms): 5 s on 4 vCPUs (AMD EPYC).", "search for the saddle point, with the learned potential OrbMol-v2 (24 atoms): 277 s on 4 vCPUs (Intel Xeon).", "PBE0-D3(BJ) saddle search and vibrations, in the DFT code (24 atoms): 507 s on 16 vCPUs (AMD EPYC)."]}